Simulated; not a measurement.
{"formula": "CaZr(SO4)3", "space_group": "R3c", "property": "orbital make-up of the electronic states", "method": {"name": "r²SCAN, with Löwdin's projections of the states", "program": "our DFT code", "known_error": "In our tests on 61 crystals, our DFT code and VASP agreed within 0.05 eV on a centre and 1 point on a share nine times in ten, but another choice of orbitals often changes a share by 10 to 60% of itself, and typically moves a centre by 0.1 eV, or by 0.3 for an early metal's d and 0.7 for a metal's p."}, "notes": ["Our DFT code projects the states on free atoms' orbitals, made orthogonal by Löwdin's method, and our own script averages over energy, so counts and shares are approximate.", "A shell's centre is the mean energy of the middle 80% of its filled states, over all its element's atoms, and its marks are the means around their 10% and 90% points. Its count includes its share of the bonds, so a formally empty shell has one too.", "What a shell has below the lowest energy that is counted, as in the 2s bands of N, O and F, is left out, so its count can be short.", "Energies are from the valence-band top, and states are counted down to −12 eV. A shell may have gaps between its marks, so its centre is a mean and needn't be a level. Weight in a distant band can pull a mark far out, and the centre too.", "The shares of the highest filled and the lowest empty state are means over any states that are degenerate with them. Those within 0.3 eV can differ, since a flatter band nearby can outweigh that state.", "The rest of the states lies in shells that aren't named, such as most elements' outer s, or in no orbital, as between the atoms. Most metals' empty p shells aren't projected on, so their neighbours' counts and shares take in part of that weight.", "The empty d shell of Ca is projected on for the shares, and not for the counts.", "The d shell of Ca is wide enough to take in part of the neighbours' states, so its weight in the filled states can be too high.", "The remaining notes are on the crystal's structure and ground state.", "The gap in r²SCAN is typically 20 to 30% too narrow, by our tests."], "values": {"filled_shells": {"Zr 4d": {"electrons_per_atom": 1.7, "centre_eV": -4.46, "lower_mark_eV": -9.2, "upper_mark_eV": -1.0}, "S 3p": {"electrons_per_atom": 1.2, "centre_eV": -6.06, "lower_mark_eV": -7.2, "upper_mark_eV": -3.2}, "O 2p": {"electrons_per_atom": 4.9, "centre_eV": -2.81, "lower_mark_eV": -6.9, "upper_mark_eV": -0.3}}, "shares_within_0.3_eV_of_the_valence_band_top_percent": {"O 2p": 98, "the rest": 1}, "shares_within_0.3_eV_of_the_conduction_band_bottom_percent": {"Zr 4d": 79, "O 2p": 13, "S 3p": 3, "the rest": 5}, "shares_of_the_highest_filled_state_percent": {"O 2p": 99, "the rest": 1}, "shares_of_the_lowest_empty_state_percent": {"Zr 4d": 78, "O 2p": 12, "S 3p": 3, "the rest": 7}}, "structure": {"cell": {"a": 8.993, "c": 23.618}, "sites": [["Ca", "6a", 0, 0, -0.0044], ["Zr", "6a", 0, 0, 0.2075], ["S", "18b", 0.0682, 0.3731, 0.2728], ["O", "18b", 0.0283, 0.2073, 0.5582], ["O", "18b", 0.0747, 0.2132, 0.2585], ["O", "18b", 0.0958, 0.4373, 0.6237], ["O", "18b", 0.1906, 0.4527, 0.3218]], "relaxed_in": "r²SCAN", "starting_structure": "a calculated one from the Materials Project"}, "ground_state": {"method": "r²SCAN", "program": "our DFT code", "energy_above_hull_meV_per_atom": 2, "magnetic_order": "none"}, "run_times": {"this_property": ["Our DFT code, r²SCAN single point with density of states, 2 runs (34 atoms, 4×4×4 k-mesh, 8×8×8 k-mesh for the density of states): 80 to 86 s each on 16 vCPUs (AMD EPYC).", "Of these, the runs added for the analysis of the shells (methods run: r²SCAN) used 21 vCPU-minutes.", "Of these, the runs added for the analysis of the band edges (methods run: r²SCAN) used 23 vCPU-minutes.", "A calculation may also rest on runs that weren't added for it."]}}